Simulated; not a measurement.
{"formula": "UTiNb2O10", "space_group": "Fddd", "property": "Seebeck coefficient against doping and temperature", "of": {"carriers": "holes"}, "method": {"name": "Boltzmann equation at a constant relaxation time, on HSE06's bands with spin–orbit coupling, as our own script fitted them to its levels and r²SCAN's", "program": "The DFT code and BoltzTraP2 26.3.1", "known_error": "In our only tests with gaps over 1 eV in r²SCAN, on three oxides and TiCoSb, whose gaps reach 2.2 eV, it fell short of all 14 measured coefficients, typically by a third."}, "notes": ["BoltzTraP2 interpolated the bands from 63 k-points that symmetry leaves distinct, and misses further points near the edges by about 4 meV.", "Each mass is that of one parabolic band with as many holes and the same conductivity or Seebeck coefficient.", "The values without an axis are for grains of all orientations side by side.", "While one sign of carrier conducts, the coefficient depends on how the relaxation time changes with energy, and not on its length. The second set of values has scattering in proportion to the density of states, which in doped crystals missed measurements by more, nearly always falling short, and sometimes had the wrong sign.", "Doping only moves the Fermi level in the static crystal's bands, which is crude at 10²¹ per cm³. Phonon drag and polarons are left out, and whether the crystal can be so doped or so heated isn't calculated.", "The remaining notes are on the crystal's structure and ground state.", "Where empty 5f levels set the gap, that in r²SCAN can be far narrower than a hybrid functional's, and we haven't tested it against measurement.", "With spin–orbit coupling a gap in r²SCAN is usually too narrow, so it needn't be nearer the real one than the gap without."], "caution": "Some of these results are doubtful; see the notes after them.", "values": {"net_doping_per_cm3": [1e+18, 1e+19, 1e+20, 1e+21], "seebeck_coefficient_microvolt_per_K": {"300 K": [740, 542, 345, 152], "600 K": [799, 600, 402, 204], "900 K": [834, 636, 437, 240]}, "seebeck_coefficient_with_scattering_by_density_of_states_microvolt_per_K": {"300 K": [696, 498, 304, 124], "600 K": [770, 572, 374, 179], "900 K": [814, 615, 417, 222]}, "seebeck_coefficient_by_axis_microvolt_per_K": {"a": {"300 K": [732, 533, 335, 138], "600 K": [784, 586, 387, 188], "900 K": [823, 624, 426, 229]}, "b": {"300 K": [743, 545, 346, 149], "600 K": [803, 605, 407, 210], "900 K": [845, 647, 448, 252]}, "c": {"300 K": [748, 550, 354, 169], "600 K": [808, 610, 412, 212], "900 K": [835, 636, 438, 238]}}, "conductivity_over_relaxation_time_1e18_per_ohm_m_s": {"300 K": [0.0056, 0.056, 0.56, 5.5], "600 K": [0.0047, 0.047, 0.47, 4.5], "900 K": [0.0039, 0.039, 0.39, 3.7]}, "conductivity_over_relaxation_time_by_axis_1e18_per_ohm_m_s": {"a": {"300 K": [0.0065, 0.065, 0.64, 6.1], "600 K": [0.0049, 0.049, 0.48, 4.5], "900 K": [0.0038, 0.038, 0.38, 3.5]}, "b": {"300 K": [0.0047, 0.047, 0.47, 4.7], "600 K": [0.004, 0.04, 0.4, 3.8], "900 K": [0.0034, 0.034, 0.34, 3.3]}, "c": {"300 K": [0.0058, 0.058, 0.57, 5.8], "600 K": [0.0053, 0.053, 0.53, 5.2], "900 K": [0.0045, 0.045, 0.45, 4.3]}}, "fermi_level_below_the_valence_band_top_eV": {"300 K": [-0.16, -0.1, -0.04, 0.04], "600 K": [-0.37, -0.25, -0.13, 0.0], "900 K": [-0.6, -0.42, -0.24, -0.06]}, "conductivity_mass_in_electron_masses": {"300 K": [5.0, 5.0, 5.0, 5.1], "600 K": [6.0, 6.0, 6.0, 6.3], "900 K": [7.2, 7.2, 7.2, 7.6]}, "seebeck_mass_in_electron_masses": {"300 K": [6.8, 6.8, 6.7, 6.2], "600 K": [5.3, 5.3, 5.3, 5.0], "900 K": [4.7, 4.7, 4.6, 4.5]}, "highest_power_factor_over_relaxation_time_1e10_W_per_m_K2_s": {"300 K": 13, "600 K": 19, "900 K": 21}, "doping_at_that_power_factor_per_cm3": {"300 K": 8e+20, "600 K": 1e+21, "900 K": 1e+21}, "seebeck_coefficient_at_that_power_factor_microvolt_per_K": {"300 K": 168, "600 K": 204, "900 K": 240}, "gap_of_these_bands_eV": 3.95}, "structure": {"origin_choice": 2, "cell": {"a": 7.239, "b": 12.479, "c": 16.902}, "sites": [["U", "8a", 0.125, 0.125, 0.125], ["Ti", "8b", 0.125, 0.125, 0.625], ["Nb", "16g", 0.125, 0.125, 0.4029], ["O", "16f", 0.125, 0.3289, 0.125], ["O", "16g", 0.125, 0.125, 0.0197], ["O", "16g", 0.125, 0.125, 0.5085], ["O", "32h", 0.0746, 0.2735, 0.8744]], "relaxed_in": "r²SCAN", "starting_structure": "a calculated one from the Materials Project"}, "ground_state": {"method": "r²SCAN", "program": "dft", "energy_above_hull_meV_per_atom": 0, "magnetic_order": "none"}, "notes_on_the_results": {"notes": ["The bands are r²SCAN's, corrected by a fit to HSE06's own levels at 48 k-points. Near the edges the fit misses a point that is left out of it by about 14 meV, on average.", "The bands have a gap of 3.95 eV, against a gap of 2.31 eV in r²SCAN with spin–orbit coupling. HSE06 places f bands only roughly, so these results would be unreliable if the narrow f bands of U lay near a band edge, which this calculation doesn't tell.", "Within 0.3 eV of their top, the valence bands have maxima at Γ (one valley), at the zone-boundary point k = (0, 0, 1) (one valley, shared by 2 bands), at a point near k = (0, 0, 0.67) (2 valleys, 0.15 eV lower), at the zone-boundary point k = (0, 1, 0) (one valley, 0.16 eV lower) and further off at other points. Here k is in the reciprocal axes of the conventional cell. Near the valence band's top the fit misses one of HSE06's own levels by 42 meV, so a valley there may be only the fit's, and the holes' masses and coefficients may be well off. Valleys with a barrier of under 15 meV between them count as one.", "The highest power factor is sought among the dopings of 10¹⁷ to 10²¹ per cm³ that give the coefficient the carriers' own sign, and leave the Fermi level within 0.5 eV of the gap. At 600 and 900 K it is still rising at one of those limits."]}, "run_times": {"this_property": ["r²SCAN+SOC single point with band energies, 4 runs (28 atoms, 32 k-points): from 24 s (bands at 6 k-points) to 52 s (bands at 46 k-points) on 16 vCPUs, summing to 2.4 min.", "Gaussian-process model of a hybrid's correction to the bands, 4 runs: 1 to 2 s each on 4 vCPUs (AMD EPYC), summing to 6 s.", "HSE06+SOC single point with band energies, 7 runs (28 atoms, 15 k-points, bands at 6 k-points, light settings): 3.6 to 8.7 min each on 32 vCPUs, summing to 38 min.", "BoltzTraP2, band interpolation and Boltzmann transport (28 atoms, 30 bands, 63 irreducible k-points): 7 s on 4 vCPUs (AMD EPYC).", "BoltzTraP2, band interpolation and search for valleys (28 atoms, 30 bands, 63 irreducible k-points): 2 s on 4 vCPUs (AMD EPYC).", "Together these used 21 vCPU-hours."]}}